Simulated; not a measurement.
{"formula": "Sc2Te5O13", "space_group": "P-1", "property": "effective masses", "method": {"name": "r²SCAN+rVV10 without spin–orbit coupling or phonons, as the bare bands' conductivity masses, averaged over each edge's carriers at 300 K", "program": "The DFT code and BoltzTraP2 26.3.1", "known_error": "In our tests against HSE06 with spin–orbit coupling, r²SCAN's mean masses were 8% off for the electrons of 12 semiconductors and 13% off for the holes of nine, which were mostly too light."}, "notes": ["A carrier's mass is the harmonic mean over directions.", "The distance to the next band is the least at one k-point, among the states within 0.1 eV of the edge.", "Spin–orbit coupling on its heavy atoms can change the masses markedly.", "Coordinates of k are in the reciprocal axes of the conventional cell.", "The remaining notes are on the crystal's structure and ground state.", "The gap in r²SCAN+rVV10 is typically 20 to 30% too narrow, by our tests."], "structure": {"cell": {"a": 6.598, "b": 8.53, "c": 10.372, "alpha": 86.47, "beta": 86.28, "gamma": 74.06}, "sites": [["Sc", "2i", 0.0105, 0.2548, 0.2463], ["Sc", "2i", 0.4478, 0.9563, 0.8093], ["Te", "2i", 0.1433, 0.86, 0.0991], ["Te", "2i", 0.1648, 0.2983, 0.6374], ["Te", "2i", 0.2657, 0.8984, 0.4781], ["Te", "2i", 0.2888, 0.3813, 0.9745], ["Te", "2i", 0.4546, 0.4113, 0.2992], ["O", "2i", 0.0255, 0.8543, 0.5666], ["O", "2i", 0.0471, 0.3285, 0.0509], ["O", "2i", 0.0673, 0.7719, 0.2826], ["O", "2i", 0.0788, 0.5126, 0.6962], ["O", "2i", 0.1422, 0.0022, 0.9112], ["O", "2i", 0.2301, 0.0171, 0.1844], ["O", "2i", 0.3051, 0.731, 0.7784], ["O", "2i", 0.3192, 0.2445, 0.2915], ["O", "2i", 0.3367, 0.0073, 0.6148], ["O", "2i", 0.3543, 0.2178, 0.7704], ["O", "2i", 0.3503, 0.4932, 0.1171], ["O", "2i", 0.4489, 0.6853, 0.5193], ["O", "2i", 0.4794, 0.1763, 0.0153]], "relaxed_in": "r²SCAN+rVV10", "starting_structure": "a calculated one from the Materials Project"}, "values": {"electron_mass_mₑ": 1.8, "electron_masses_by_direction_mₑ": {"at 45° from b": 1.4, "at 39° from c": 1.6, "at 21° from the normal to the bc plane": 3.4}, "electron_density_of_states_mass_mₑ": 1.7, "effective_density_of_conduction_states_at_300_K_per_cm3": 5.7e+19, "conduction_bottom_at": "zone-boundary point k = (0, 0.5, 0.5)", "distance_to_the_next_conduction_band_eV": 0.18, "hole_mass_mₑ": 2.4, "hole_masses_by_direction_mₑ": {"at 19° from c": 1.4, "at 30° from b": 3.4, "at 30° from the normal to the bc plane": 4.2}, "hole_density_of_states_mass_mₑ": 4.0, "effective_density_of_valence_states_at_300_K_per_cm3": 2e+20, "valence_top_at": "near k = (0.34, −0.09, 0.22)", "distance_to_the_next_valence_band_eV": 0.01}, "ground_state": {"method": "r²SCAN+rVV10", "program": "dft", "energy_above_hull_meV_per_atom": 0, "magnetic_order": "none"}, "run_times": {"this_property": ["r²SCAN+rVV10 single point with band energies, 6 runs (40 atoms, 18 k-points): from 25 s (bands at 1 k-point) to 3.6 min (bands at 320 k-points) on 16 vCPUs, summing to 11 min.", "BoltzTraP2, band interpolation and Boltzmann transport (40 atoms, 8 bands, 575 irreducible k-points): 8 s on 4 vCPUs (AMD EPYC).", "Together these used 2.8 vCPU-hours."]}}